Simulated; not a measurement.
{"formula": "Na2SrNpF8", "space_group": "I-4m2", "property": "Bader charges", "method": {"name": "r²SCAN+U (U = 1 eV on Np), with Bader's analysis of the density", "program": "our DFT code", "known_error": "In our tests on over 100 crystals, our DFT code's and VASP's mean charges of an element differed by 0.01 e in the median, and by about 0.3 e at most, in perchlorates, where our DFT code's match a calculation with all the electrons."}, "notes": ["A Bader charge is not an oxidation state: in a salt it's usually smaller, and in an alloy it also counts how the atoms share the space.", "Our own script averages the atoms' charges, and gives any maximum of the density on a bond between two like atoms of a non-metal or metalloid to those atoms.", "The values leave out spin–orbit coupling.", "The remaining notes are on the crystal's structure and ground state.", "The ground state's moments on neptunium are the spins alone, without the orbital moments that spin–orbit coupling brings. The real moments on neptunium, and their order, may be quite different, or they may vanish.", "With spin–orbit coupling a gap in r²SCAN+U is usually too narrow, so it needn't be nearer the real one than the gap without.", "r²SCAN+U can choose the wrong magnetic order, or give one to a crystal that really has none."], "caution": "The crystal's structure or ground state is in some doubt; see the notes after the results.", "values": {"mean_charges_e": {"Na": 0.92, "Sr": 1.72, "Np": 2.83, "F": -0.8}, "mean_basin_volumes_Å3": {"Na": 8.5, "Sr": 15.9, "Np": 15.6, "F": 15.3}}, "structure": {"cell": {"a": 5.547, "c": 11.181}, "sites": [["Na", "2a", 0, 0, 0], ["Na", "2c", 0, 0.5, 0.25], ["Sr", "2b", 0, 0, 0.5], ["Np", "2d", 0, 0.5, 0.75], ["F", "16j", 0.2355, 0.2618, 0.868]], "relaxed_in": "r²SCAN+U (U = 1 eV on Np)", "starting_structure": "a calculated one from the Alexandria database"}, "ground_state": {"method": "r²SCAN+U", "program": "our DFT code", "energy_above_hull_meV_per_atom": 0, "magnetic_order": "ferromagnetic", "kind_of_order_is_decided_in_this_method": false}, "notes_on_the_results": {"notes": ["The remaining notes are on the crystal's structure and ground state.", "The magnetic order is undecided, since the lowest states are too close to rank with confidence."]}, "run_times": {"this_property": ["Our DFT code, r²SCAN+U single point with Bader charges (12 atoms, 256 k-points, spin-polarised): 67 s on 4 vCPUs (Intel Xeon)."]}}